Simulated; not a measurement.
{"material": "amorphous SiO₂/largely crystalline HfO₂ with an oxide layer of 50% Be and 50% Nb, at 10.9×10¹⁴ cations/cm²", "family": "thinner and thicker dipole layers between amorphous silica and largely crystalline hafnia", "design": {"dopant": "Nb", "codopant": "Be", "share": 50, "cations": 12}, "added_cations_1e14_per_cm2": {"Be": 5.44, "Nb": 5.44}, "method": "Learned potentials made this structure. NEP89 quenched the two films, and PET-MAD relaxed them, and then, with every mass set to 25 u, melted the middle of the stack at 5000 K, held it at 3200 K for 4.5 ps, cooled it to 1400 K in 9 ps and then to 100 K, and relaxed it. r²SCAN in our DFT code at 500 eV (PAW, Γ point, dipole correction) then relaxed it for up to 12 steps, towards 0.12 eV/Å. Atoms tagged 0 stayed where the potentials put them, and those tagged 2 moved as one body. The undoped stacks' and crystalline oxides' values were calculated beforehand in our DFT code, with the same PAW files. A threshold shift is the vacuum step of a blank, which is the same stack with a layer of HfO₂, less this stack's. The blank's layer has as many cations as this one. What HSE06 adds to the blank is taken from a blank with eight. No cell was tested for whether bonds still join the silica to the hafnia.", "check_against_measurements": {"summary": "At these doses this method failed its check, on La, Al and Y. With 4 cations their shifts from the blank were 0.165 V off (root mean square), where predicting no shift gives 0.166, and with 12 they were 0.37 V off, against 0.29. From the stack with no layer, which wasn't the check's zero, they were 0.05 and 0.20 V off. At both doses the three came out in the measured order, and differences between them were 0.04 and 0.31 V off, against 0.26 and 0.47 for predicting none. The measured values were interpolated or scaled from other doses. The other elements, and the gap, thickness and energy, are unchecked.", "properties": {}}, "limits": "There is no silicon channel, gate metal or fixed charge, and the layer was put at the interface by hand. The potentials have no explicit long-range electrostatics. PET-MAD's energies favour large dipoles more than r²SCAN's do, so it probably exaggerates differences between layers. The slab's free faces can set its gap. The melt's height is fixed by an assumed volume for each oxide, which the added thickness mostly repeats.", "zero_of_the_shifts": "The blank only adds HfO₂ to HfO₂, which should shift nothing, yet its vacuum step lies 0.41 ± 0.05 V from that of the stack with no layer, for an unknown cause. So the zero of these shifts is unsure by about that much, and those from the blank were mostly more negative than the measured ones. This layer's mean shift is negative from the blank and positive from the stack with no layer, so the calculation doesn't show which way it moves a threshold.", "cells": 126, "threshold_shift_V": {"mean": -0.128, "standard_error": 0.07}, "added_thickness_angstrom": {"mean": 3.332, "standard_error": 0.021}, "slab_gap_r2SCAN_plus_HSE06_opening_eV": {"mean": 4.211, "standard_error": 0.038}, "energy_per_cation_from_crystalline_oxide_eV": {"mean": 0.252, "standard_error": 0.019}, "single_cells_shifts_V": [0.4, 1.67, -0.03, 1.76, 1.08, 0.0, 0.19, -0.69, -0.48, 0.13, -0.4, 0.25, -0.55, 0.33, -0.63, -0.23, -0.09, 0.09, -0.35, -0.57, 1.13, -0.48, -0.85, -0.63, -0.21, 0.31, -0.29, -1.86, -0.78, -0.59, -1.42, -0.18, -0.22, 0.02, 0.66, 0.34, -0.46, -2.14, 1.04, -0.25, -0.22, -0.26, -0.96, 0.57, -0.17, 0.26, -0.0, 0.79, -0.12, 0.09, 0.03, -0.38, 0.54, 0.25, 0.85, 0.36, -2.1, 0.78, -1.18, -0.56, 0.19, -0.57, -0.55, 1.3, -1.21, 0.05, -0.97, 1.1, -0.31, -0.12, -0.61, 0.6, -0.79, 1.92, 0.77, 0.27, -0.39, 0.55, -0.15, 0.75, 0.07, -0.15, 0.88, 0.46, 0.61, 0.32, 0.32, -0.25, 0.62, 0.38, -2.11, -0.72, -0.54, -0.46, -0.95, -2.05, 0.11, -0.81, 0.7, -0.44, 0.25, 0.47, -0.77, -0.16, 0.52, 0.17, -1.48, -0.24, 0.6, -0.07, -1.97, 0.08, 0.01, -0.99, 0.39, -0.38, -0.81, 0.52, 0.5, -0.89, -0.82, -0.81, 0.91, -1.94, 0.24, -0.95], "report": "Means over 126 cells, each ± its standard error. Learned potentials melted, quenched and relaxed them, and r²SCAN relaxed their middles further.\nLeft out: 1 because an atom of the melt reached an outer face; 1 because the gap was under 0.2 eV.\nThreshold shift from the blank: −0.13 ± 0.07 V. Single cells scatter by 0.79 V, with quartiles of −0.57, −0.12 and +0.38 V.\nThat is a dipole of −0.03 ± 0.02 D for each added cation, counted positive where the hafnia's side is positive.\nFrom the stack with no layer, the shift would be +0.29 ± 0.07 V. At this dose that zero came nearer the measurements, on the three elements that were compared.\nFormal ionic charges on the same atoms, with no electronic screening, would give −0.30 ± 0.35 V from the blank.\nIn 4 of the cells, HSE06 at fixed atoms moves the shift by +0.03 ± 0.01 V. That isn't included.\nNo measured shift was compared for Be.\nNo measured shift was compared for Nb.\nBe: effective coordination number 3.2, with Be–O bonds of 1.58 Å. Of its oxygens, 34% also bind Si and 44% Hf. Its depths have a standard deviation of 2.4 Å.\nNb: effective coordination number 4.6, with Nb–O bonds of 1.92 Å. Of its oxygens, 21% also bind Si and 52% Hf. Its depths have a standard deviation of 1.8 Å.\nAgainst the stack with no layer, Si–O–Si bridges change by −1.7 ± 0.2 a cell, and oxygens on just one Si by +3.4 ± 0.4. Against the blank, whose HfO₂ itself opens about two bridges, they change by +0.7 ± 0.2 and −1.4 ± 0.4.\nThickness added to the stack with no layer: +3.33 ± 0.02 Å. The melt was held 3.18 Å taller, by an assumed 29.2 Å³ for each added cation with its oxygen, so this thickness mostly repeats an input.\nGap of the whole slab: 4.21 ± 0.04 eV, against 5.10 in the blank. It is r²SCAN's mean of 3.06 eV, plus the 1.15 eV that HSE06 adds in 4 of the cells.\nIn r²SCAN the highest filled state lies 94% on O, with 26% in the two unmelted outer layers. In r²SCAN the lowest empty state lies 61% on Nb, 32% on O, with 2% in the two unmelted outer layers. A state's shares are as our DFT code divides it among the atoms, and another division would give other shares.\nEnergy to take in a cation from BeO (space group 186, relaxed in r²SCAN in VASP) and Nb₂O₅ (space group 15, relaxed in r²SCAN in VASP): +0.25 ± 0.02 eV. It includes what the fast quench leaves in the glass.\nThe blank's layer has as many cations as this one. What HSE06 adds to the blank is taken from a blank with eight. No cell was tested for whether bonds still join the silica to the hafnia.\nr²SCAN's root mean square force on the melted atoms was 0.18 eV/Å before it relaxed them. The largest force left in a cell has a median of 0.10 eV/Å, and is at most 1.56.", "run_times": ["melt and quench of 2 cells with the learned potential PET-MAD, 64 runs (177 atoms): 2,100 to 5,420 s each on 4 vCPUs (AMD EPYC, Intel Xeon).", "r²SCAN relaxation in our DFT code, 127 runs (177 atoms): 115 to 738 s each on 16 vCPUs (AMD EPYC, Intel Xeon).", "HSE06 single point in our DFT code, 4 runs (177 atoms): 435 to 541 s each on 16 vCPUs (AMD EPYC)."]}